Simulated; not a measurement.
{"formula": "Ga17Al12", "space_group": "I-43m", "property": "Bader charges", "method": {"name": "r²SCAN, with Bader's analysis of the density", "program": "our DFT code", "known_error": "In our tests on over 100 crystals, our DFT code's and VASP's mean charges of an element differed by 0.01 e in the median, and by about 0.3 e at most, in perchlorates, where our DFT code's match a calculation with all the electrons."}, "notes": ["Sites are numbered by element in the order of the structure's list, and are given only where an element's atoms differ by 0.05 e or more.", "A Bader charge is not an oxidation state: in a salt it's usually smaller, and in an alloy it also counts how the atoms share the space.", "Our own script averages the atoms' charges, and gives any maximum of the density on a bond between two like atoms of a non-metal or metalloid to those atoms.", "Electrons between the atoms, as in an electride, count as an atom's unless the density has a maximum there."], "values": {"mean_charges_e": {"Ga": -0.35, "Al": 0.49}, "charges_of_unlike_sites_e": {"Ga1": 0.0, "Ga2": -0.19, "Ga3": -0.43}, "mean_basin_volumes_Å3": {"Ga": 19.3, "Al": 14.5}}, "structure": {"cell": {"a": 10.011}, "sites": [["Ga", "2a", 0, 0, 0], ["Ga", "8c", 0.1571, 0.1571, 0.1571], ["Ga", "24g", 0.1387, 0.1387, 0.4426], ["Al", "24g", 0.0967, 0.0967, 0.7084]], "relaxed_in": "r²SCAN", "starting_structure": "a calculated one from the Alexandria database"}, "ground_state": {"method": "r²SCAN", "program": "our DFT code", "energy_above_hull_meV_per_atom": 109, "magnetic_order": "none"}, "run_times": {"this_property": ["Our DFT code, r²SCAN single point with Bader charges (29 atoms, 6×6×6 k-mesh): 13 s on 16 vCPUs (AMD EPYC)."]}}